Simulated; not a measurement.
{"formula": "Pb2(BO3)F", "space_group": "P6_3/m", "property": "band gap under pressure", "method": {"name": "r²SCAN, from cells of slightly less and more volume with the shape and atoms relaxed, at 0 K", "program": "dft", "known_error": "In our tests of r²SCAN on nine mostly stiff crystals without moments, the gap's dE/d ln V was on average 1.0 eV from the measured one and its dE/dP 7 meV per GPa, though a soft crystal's error per GPa can be many times that."}, "notes": ["The slopes leave out spin–orbit coupling, which can change them.", "The remaining notes are on the crystal's structure and ground state.", "The gap in r²SCAN is typically 20 to 30% too narrow, by our tests.", "With spin–orbit coupling a gap in r²SCAN is usually too narrow, so it needn't be nearer the real one than the gap without."], "caution": "Some of these results are doubtful; see the notes after them.", "values": {"gap_slope_with_pressure_meV_per_GPa": -14.7, "gap_slope_with_log_volume_eV": 0.48, "least_direct_gap_slope_with_log_volume_eV": 0.48, "hydrostatic_bulk_modulus_GPa": 32.7}, "structure": {"cell": {"a": 7.292, "c": 14.668}, "sites": [["Pb", "12i", 0.0118, 0.3252, 0.1065], ["B", "6h", 0.0071, 0.6414, 0.25], ["O", "6h", 0.0014, 0.4489, 0.25], ["O", "12i", 0.0072, 0.7318, 0.1674], ["F", "2b", 0, 0, 0], ["F", "4f", "1/3", "2/3", 0.0705]], "relaxed_in": "r²SCAN", "starting_structure": "a measured one from the Crystallography Open Database"}, "ground_state": {"method": "r²SCAN", "program": "dft", "energy_above_hull_meV_per_atom": 0, "band_gap_eV": 3.78, "band_gap_with_spin_orbit_eV": 3.55, "magnetic_order": "none"}, "notes_on_the_results": {"notes": ["With 2% less and more volume (steps of 0.02 in ln V), and the shape and atoms relaxed, the pressure changes by +0.70 and −0.61 GPa, which is a bulk modulus of 32.7 GPa. Each 1% of volume changes a by 0.25% and c by 0.49%.", "The r²SCAN gap changes by −12 meV when squeezed and by +7 meV when stretched, so dE/d ln V is 0.48 eV and dE/dP is −14.7 meV per GPa. The two sides differ, so that slope is rough.", "The gap stays direct, so the least direct gap has nearly the same slope.", "A slope of under 1 eV in the volume is within the method's error, so even its sign is unsure.", "The remaining notes are on the crystal's structure and ground state.", "The ground state's band edges weren't searched for again with spin–orbit coupling, so its gap with that may be too wide."]}, "run_times": {"this_property": ["r²SCAN relaxation in a fixed cell, 7 runs (42 atoms, 75 k-points): from 11 s (1 step) to 69 s (7 steps) on 16 vCPUs, summing to 3.6 min.", "r²SCAN single point with band energies, 3 runs (42 atoms, 32 k-points, bands at 14 k-points): 13 to 36 s each on 16 vCPUs, summing to 71 s.", "Together these used 76 vCPU-minutes."]}}